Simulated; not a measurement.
{"formula": "Au2HfAl", "space_group": "Fm-3m", "property": "formation and cohesive energy", "units": {"formation energy": "eV per atom", "cohesive energy": "eV per atom"}, "notes": ["These energies are for 0 K, without zero-point motion, and without spin–orbit coupling unless their method names it.", "The starting structure is a calculated one from the Materials Project, with 4 atoms in the primitive cell.", "A method without structure_from relaxed the crystal itself. Its time sums all of its runs on this crystal, with any search of magnetic orders. A method with structure_from starts from that ground state, whose runs its time leaves out, and so does one with relaxed_again_from, which then relaxes the crystal by its own method. Runs on elements and free atoms, which many crystals share, are mostly left out too. Machines differ, so like runs' times can differ severalfold. K-points are counted before symmetry."], "notes_on_several_methods": [{"methods": ["r²SCAN in our DFT code", "r²SCAN in VASP 6.6.1", "r²SCAN+rVV10", "r²SCAN+rVV10, corrected for spin–orbit coupling", "r²SCAN, corrected for spin–orbit coupling"], "note": "In tests, the formation energies of hafnium's oxides and nitrides differed by up to 0.07 eV per atom between programs that used the same functional."}], "calculated": {"learned potentials": [{"method": "MACE-MPA-0 (a learned potential that was trained on PBE), at its own relaxed structure and not DFT's", "program": "UPET 0.3.1; MACE 0.3.16; ASE 3.30", "values": {"formation energy": -0.503}, "vCPU_hours": 0.46, "longest_run": "The learned potentials MACE-MPA-0, PET-MAD, PET-OMat and PET-OMATPES, relaxation in each (9 atoms): 42 s on 4 vCPUs (AMD EPYC)", "time_is_shared_with": ["PET-MAD", "PET-OMATPES", "PET-OMat"]}, {"method": "PET-MAD (a learned potential that was trained on r²SCAN), at its own relaxed structure and not DFT's", "program": "UPET 0.3.1; MACE 0.3.16; ASE 3.30", "values": {"formation energy": -0.511}, "vCPU_hours": 0.46, "longest_run": "The learned potentials MACE-MPA-0, PET-MAD, PET-OMat and PET-OMATPES, relaxation in each (9 atoms): 42 s on 4 vCPUs (AMD EPYC)", "time_is_shared_with": ["PET-OMATPES", "PET-OMat", "MACE-MPA-0"]}, {"method": "PET-OMat (a learned potential that was trained on PBE), at its own relaxed structure and not DFT's", "program": "UPET 0.3.1; MACE 0.3.16; ASE 3.30", "values": {"formation energy": -0.528}, "vCPU_hours": 0.46, "longest_run": "The learned potentials MACE-MPA-0, PET-MAD, PET-OMat and PET-OMATPES, relaxation in each (9 atoms): 42 s on 4 vCPUs (AMD EPYC)", "time_is_shared_with": ["PET-MAD", "PET-OMATPES", "MACE-MPA-0"]}, {"method": "PET-OMATPES (a learned potential that was trained on r²SCAN), at its own relaxed structure and not DFT's", "program": "UPET 0.3.1; MACE 0.3.16; ASE 3.30", "values": {"formation energy": -0.542}, "vCPU_hours": 0.46, "longest_run": "The learned potentials MACE-MPA-0, PET-MAD, PET-OMat and PET-OMATPES, relaxation in each (9 atoms): 42 s on 4 vCPUs (AMD EPYC)", "time_is_shared_with": ["PET-MAD", "PET-OMat", "MACE-MPA-0"]}], "the local density approximation": [{"method": "LDA", "program": "our DFT code", "notes": ["Its PAW files were made for PBE, and in tests two programs' LDA formation energies typically differed by 0.01 eV per atom, and by 0.02 in oxides."], "values": {"formation energy": -0.556}, "vCPU_hours": 0.032, "longest_run": "Our DFT code, LDA single point with band energies (4 atoms, 9×9×9 k-mesh, bands at 108 k-points): 8 s on 4 vCPUs (AMD EPYC)"}], "GGAs": [{"method": "AM05", "program": "VASP 6.6.1", "values": {"formation energy": -0.531}}, {"method": "BLYP", "program": "our DFT code", "values": {"formation energy": -0.503}, "vCPU_hours": 0.038, "longest_run": "Our DFT code, BLYP relaxation (4 atoms, 8×8×8 k-mesh, 5 steps): 9 s on 4 vCPUs (AMD EPYC)"}, {"method": "PBE", "program": "VASP 6.6.1", "values": {"formation energy": -0.508}}, {"method": "PBE", "program": "our DFT code", "values": {"formation energy": -0.503}, "vCPU_hours": 0.036, "longest_run": "Our DFT code, PBE relaxation (4 atoms, 14×14×14 k-mesh, 4 steps): 11 s on 4 vCPUs (AMD EPYC)"}, {"method": "PBEsol", "program": "our DFT code", "values": {"formation energy": -0.536}, "vCPU_hours": 0.031, "longest_run": "Our DFT code, PBEsol single point with band energies (4 atoms, 9×9×9 k-mesh, bands at 108 k-points): 7 s on 4 vCPUs (AMD EPYC)"}, {"method": "PBEsol", "program": "VASP 6.6.1", "values": {"formation energy": -0.543}}, {"method": "revPBE", "program": "our DFT code", "values": {"formation energy": -0.491}, "vCPU_hours": 0.047, "longest_run": "Our DFT code, revPBE relaxation (4 atoms, 14×14×14 k-mesh, 4 steps): 11 s on 4 vCPUs (AMD EPYC)"}, {"method": "RPBE", "program": "our DFT code", "values": {"formation energy": -0.485}, "vCPU_hours": 0.037, "longest_run": "Our DFT code, RPBE relaxation (4 atoms, 8×8×8 k-mesh, 5 steps): 9 s on 4 vCPUs (AMD EPYC)"}], "GGAs with dispersion forces": [{"method": "BEEF-vdW", "program": "VASP 6.6.1", "values": {"formation energy": -0.428}}, {"method": "optB86b-vdW", "program": "VASP 6.6.1", "values": {"formation energy": -0.526}}, {"method": "optB88-vdW", "program": "VASP 6.6.1", "values": {"formation energy": -0.523}}, {"method": "PBE+D3", "program": "our DFT code", "values": {"formation energy": -0.508}, "vCPU_hours": 0.031, "longest_run": "Our DFT code, PBE+D3 single point with band energies (4 atoms, 9×9×9 k-mesh, bands at 108 k-points): 7 s on 4 vCPUs (AMD EPYC)"}, {"method": "rev-vdW-DF2", "program": "VASP 6.6.1", "values": {"formation energy": -0.528}}, {"method": "revPBE+D3", "program": "our DFT code", "values": {"formation energy": -0.498}, "vCPU_hours": 0.036, "longest_run": "Our DFT code, revPBE+D3 single point with band energies (4 atoms, 9×9×9 k-mesh, bands at 108 k-points): 8 s on 4 vCPUs (AMD EPYC)"}, {"method": "rVV10", "program": "VASP 6.6.1", "values": {"formation energy": -0.463}}, {"method": "vdW-DF-cx", "program": "VASP 6.6.1", "values": {"formation energy": -0.536}}, {"method": "vdW-DF2", "program": "VASP 6.6.1", "values": {"formation energy": -0.427}}, {"method": "vdW-DF3-opt2", "program": "VASP 6.6.1", "values": {"formation energy": -0.53}}, {"method": "BEEF-vdW, with its ensemble's spread", "program": "VASP 6.6.1", "relaxed_again_from": "r²SCAN", "uncertainty_of_the_calculation": {"formation energy": 0.16}, "values": {"formation energy": -0.428}}], "meta-GGAs": [{"method": "LAK", "program": "VASP 6.6.1", "values": {"formation energy": -0.393}}, {"method": "MS2", "program": "VASP 6.6.1", "values": {"formation energy": -0.544}}, {"method": "OFR2", "program": "VASP 6.6.1", "notes": ["In our tests this functional took one or more elements, which it isn't run on, to energies that seem too low by over 0.1 eV per atom. A compound could do the same."], "values": {"formation energy": -0.509}}, {"method": "revTPSS", "program": "VASP 6.6.1", "notes": ["In our tests this functional took one or more elements, which it isn't run on, to energies that seem too low by over 0.1 eV per atom. A compound could do the same."], "values": {"formation energy": -0.501}}, {"method": "r²SCAN", "program": "our DFT code", "values": {"formation energy": -0.524, "cohesive energy": 4.72}, "vCPU_hours": 0.067, "longest_run": "Our DFT code, r²SCAN relaxation (4 atoms, 14×14×14 k-mesh, 4 steps): 17 s on 4 vCPUs (AMD EPYC)"}, {"method": "r²SCAN", "program": "VASP 6.6.1", "values": {"formation energy": -0.532, "cohesive energy": 4.73}}, {"method": "r²SCAN", "program": "ABINIT 10.8.3", "values": {"formation energy": -0.54}}, {"method": "r²SCAN+D3", "program": "our DFT code", "values": {"formation energy": -0.528}, "vCPU_hours": 0.042, "longest_run": "Our DFT code, r²SCAN+D3 single point (4 atoms, 8×8×8 k-mesh, spin-polarised, light settings): 7 s on 4 vCPUs (AMD EPYC)"}, {"method": "r²SCAN+D4", "program": "our DFT code", "values": {"formation energy": -0.519}, "vCPU_hours": 0.033, "longest_run": "Our DFT code, r²SCAN+D4 single point with band energies (4 atoms, 9×9×9 k-mesh, bands at 108 k-points): 8 s on 4 vCPUs (AMD EPYC)"}, {"method": "r²SCAN+rVV10", "program": "our DFT code", "values": {"formation energy": -0.522, "cohesive energy": 5.04}, "vCPU_hours": 0.059, "longest_run": "Our DFT code, r²SCAN+rVV10 relaxation (4 atoms, 8×8×8 k-mesh, 5 steps): 10 s on 4 vCPUs (AMD EPYC)"}, {"method": "r²SCAN-L", "program": "VASP 6.6.1", "notes": ["In our tests this functional took one or more elements, which it isn't run on, to energies that seem too low by over 0.1 eV per atom. A compound could do the same."], "values": {"formation energy": -0.423}}, {"method": "SCAN", "program": "VASP 6.6.1", "values": {"formation energy": -0.726}}, {"method": "r²SCAN+rVV10, corrected for spin–orbit coupling", "program": "our DFT code", "structure_from": "r²SCAN+rVV10", "spin_orbit_shift_from": {"formation energy": "r²SCAN+rVV10+SOC in our DFT code", "cohesive energy": "r²SCAN+rVV10+SOC in our DFT code"}, "values": {"formation energy": -0.548}, "vCPU_hours": 0.031, "longest_run": "Our DFT code, r²SCAN+rVV10+SOC single point with density of states (4 atoms, 2,000 k-points): 7 s on 16 vCPUs (AMD EPYC)"}, {"method": "r²SCAN, corrected for spin–orbit coupling", "program": "our DFT code", "structure_from": "r²SCAN", "spin_orbit_shift_from": {"formation energy": "r²SCAN+SOC in our DFT code", "cohesive energy": "r²SCAN+SOC in our DFT code"}, "values": {"formation energy": -0.551}, "vCPU_hours": 0.036, "longest_run": "Our DFT code, r²SCAN+SOC single point with density of states (4 atoms, 2,000 k-points): 8 s on 16 vCPUs (AMD EPYC)"}], "hybrid functionals": [{"method": "B3LYP", "program": "our DFT code", "values": {"formation energy": -0.521}, "vCPU_hours": 0.38, "longest_run": "Our DFT code, B3LYP relaxation (4 atoms, 7×7×7 k-mesh, 5 steps): 70 s on 16 vCPUs (AMD EPYC)"}, {"method": "HSE06", "program": "our DFT code", "values": {"formation energy": -0.527}, "vCPU_hours": 0.44, "longest_run": "Our DFT code, HSE06 relaxation (4 atoms, 7×7×7 k-mesh, 4 steps): 83 s on 16 vCPUs (Intel Xeon)"}, {"method": "HSE06", "program": "VASP 6.6.1", "values": {"formation energy": -0.519}}, {"method": "HSE06+D3", "program": "our DFT code", "values": {"formation energy": -0.543}, "vCPU_hours": 0.57, "longest_run": "Our DFT code, HSE06+D3 relaxation (4 atoms, 7×7×7 k-mesh, 5 steps): 1.9 min on 16 vCPUs (Intel Xeon)"}, {"method": "HSEsol", "program": "our DFT code", "values": {"formation energy": -0.551}, "vCPU_hours": 0.89, "longest_run": "Our DFT code, HSEsol relaxation (4 atoms, 7×7×7 k-mesh, 5 steps): 3.1 min on 16 vCPUs (AMD EPYC)"}, {"method": "PBE0", "program": "our DFT code", "values": {"formation energy": -0.526}, "vCPU_hours": 0.32, "longest_run": "Our DFT code, PBE0 relaxation (4 atoms, 7×7×7 k-mesh, 4 steps): 57 s on 16 vCPUs (AMD EPYC)"}, {"method": "r²SCAN0", "program": "our DFT code", "values": {"formation energy": -0.565}, "vCPU_hours": 0.33, "longest_run": "Our DFT code, r²SCAN0 relaxation (4 atoms, 7×7×7 k-mesh, 4 steps): 60 s on 16 vCPUs (AMD EPYC)"}, {"method": "r²SCANh", "program": "our DFT code", "values": {"formation energy": -0.542}, "vCPU_hours": 0.57, "longest_run": "Our DFT code, r²SCANh relaxation (4 atoms, 7×7×7 k-mesh, 4 steps): 1.9 min on 16 vCPUs (AMD EPYC)"}, {"method": "HSE06, corrected for spin–orbit coupling", "program": "our DFT code", "structure_from": "HSE06", "spin_orbit_shift_from": {"formation energy": "r²SCAN+SOC in our DFT code"}, "values": {"formation energy": -0.553}, "vCPU_hours": 0.027, "longest_run": "Our DFT code, r²SCAN+SOC single point with density of states (4 atoms, 2,000 k-points): 6 s on 16 vCPUs (AMD EPYC)"}], "the RPA": [{"method": "RPA", "program": "VASP 6.6.1", "structure_from": "r²SCAN", "uncertainty_of_the_calculation": {"formation energy": 0.03, "cohesive energy": 0.1}, "notes": ["The RPA's orbitals, r²SCAN's and not PBEsol's, were chosen here partly because they matched measured energies and volumes slightly better, in tests that may have included this crystal."], "values": {"formation energy": -0.48, "cohesive energy": 4.51}}]}, "without_a_value": [{"methods": ["AFQMC on cohesion, on r²SCAN in our DFT code"], "why": "Our set-up doesn't run it: AFQMC isn't set up for Hf, for want of an atomic dataset with which its Hartree–Fock and RPA parts are known to be sound."}, {"methods": ["diffusion Monte Carlo on cohesion, on r²SCAN in our DFT code"], "why": "Our set-up doesn't run it: This tool has no energy for a free atom of Hf."}]}